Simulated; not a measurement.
{"formula": "C16H20Cl2FeMnN6O2", "space_group": "P-1", "property": "band gap", "method": {"name": "HSE06, without phonons or spin–orbit coupling", "program": "dft", "known_error": "In our tests on 44 magnetic insulators of 3d metals, HSE06 missed the measured gap, mostly an edge of absorption, by 0.7 eV on average, and was usually too wide."}, "notes": ["The least direct gap is taken within one spin.", "If this gap lies between the filled and the empty d levels of Fe, HSE06 may overstate it, since in pyrite it sets such levels over 1 eV farther apart than GW does (Zhang and Jiang, 2021, Front. Chem. 9, 747972).", "Excitations within a partly filled d shell can absorb light far below this gap.", "Coordinates of k are in the reciprocal axes of the conventional cell.", "The remaining notes are on the crystal's structure and ground state.", "r²SCAN+rVV10 can choose the wrong magnetic order, or give one to a crystal that really has none."], "caution": "The crystal's structure or ground state is in some doubt; see the notes after the results.", "structure": {"cell": {"a": 5.793, "b": 6.982, "c": 12.224, "alpha": 98.88, "beta": 101.3, "gamma": 103.2}, "sites": [["Mn", "1a", 0, 0, 0], ["Fe", "1f", 0.5, 0, 0.5], ["C", "2i", 0.023, 0.3718, 0.8701], ["C", "2i", 0.2726, 0.1827, 0.478], ["C", "2i", 0.3069, 0.707, 0.4783], ["C", "2i", 0.3445, 0.7952, 0.1594], ["C", "2i", 0.3505, 0.133, 0.3764], ["C", "2i", 0.389, 0.8001, 0.5966], ["C", "2i", 0.4748, 0.3642, 0.6871], ["C", "2i", 0.4837, 0.2808, 0.5682], ["O", "2i", 0.1202, 0.8695, 0.8493], ["N", "2i", 0.0966, 0.5529, 0.2088], ["N", "2i", 0.1226, 0.7792, 0.0971], ["N", "2i", 0.331, 0.6622, 0.2264], ["H", "2i", 0.0127, 0.7343, 0.8148], ["H", "2i", 0.0862, 0.1488, 0.4864], ["H", "2i", 0.1198, 0.6409, 0.4307], ["H", "2i", 0.2173, 0.429, 0.9064], ["H", "2i", 0.2318, 0.0574, 0.294], ["H", "2i", 0.2773, 0.8411, 0.8787], ["H", "2i", 0.2743, 0.8177, 0.6555], ["H", "2i", 0.3026, 0.2895, 0.7044], ["H", "2i", 0.5127, 0.8988, 0.1581], ["H", "2i", 0.5107, 0.4747, 0.2999], ["Cl", "2i", 0.4061, 0.2456, 0.076]], "relaxed_in": "r²SCAN+rVV10", "starting_structure": "a measured one from the Crystallography Open Database"}, "values": {"band_gap_eV": 4.69, "gap_type": "between opposite spins", "valence_top_at": "zone-boundary point k = (−0.5, 0.5, 0.5)", "conduction_bottom_at": "zone-boundary point k = (−0.5, 0.5, 0.5)", "least_direct_gap_eV": 4.71, "least_direct_gap_at": "zone-boundary point k = (0.5, −0.5, 0)"}, "ground_state": {"method": "r²SCAN+rVV10", "program": "dft", "energy_above_hull_meV_per_atom": 219, "band_gap_eV": 2.69, "magnetic_order": "ferromagnetic", "kind_of_order_is_decided_in_this_method": false}, "notes_on_the_results": {"notes": ["The valence top is in the majority spin, and the conduction bottom in the other.", "The remaining notes are on the crystal's structure and ground state.", "Its volume ends 6% smaller than in the measured structure from which it began. The calculation leaves out thermal and zero-point expansion.", "The magnetic order is undecided, since the lowest states are too close to rank with confidence."]}, "run_times": {"this_property": ["HSE06 single point with band energies (48 atoms, 24 k-points, bands at 4 k-points, spin-polarised): 45 s on 32 vCPUs (AMD EPYC)."]}}